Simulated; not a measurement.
{"formula": "YSbSe3", "space_group": "R-3", "property": "spin–orbit splittings at the band edges", "method": {"name": "r²SCAN with spin–orbit coupling", "program": "dft", "known_error": "In our tests on 11 semiconductors with no atom heavier than tellurium, r²SCAN's split-off energies were typically 5% under the measured ones (in Carrier and Wei, arXiv:cond-mat/0403409), while its gaps are usually too narrow, and its spin splittings have had only one test against measurement (Sakano et al., arXiv:1205.3005)."}, "notes": ["The bands, and so the gap, were made self-consistent with spin–orbit coupling, with no atom moved.", "The crystal has an inversion, which with time reversal keeps every level twofold, so no band's spins are split.", "Coordinates of k are in the reciprocal axes of the conventional cell.", "The remaining notes are on the crystal's structure and ground state.", "Without spin–orbit coupling, a narrow gap in r²SCAN+rVV10 of a compound of Sb, Te, Hg or Tl can be too wide as well as too narrow."], "structure": {"cell": {"a": 7.2, "c": 19.253}, "sites": [["Y", "6c", 0, 0, 0.1483], ["Sb", "6c", 0, 0, 0.3412], ["Se", "18f", 0.0014, 0.3011, 0.2488]], "relaxed_in": "r²SCAN+rVV10", "starting_structure": "a calculated one from the Alexandria database"}, "values": {"r²SCAN_gap_without_the_coupling_eV": 1.2, "r²SCAN_gap_with_the_coupling_eV": 1.13, "valence_top_at": "Γ", "conduction_bottom_at": "near k = (0.33, −0.15, 0.23)", "valence_spin_splitting_meV": 0, "valence_spin_splitting_coefficient_α_eV_Å": 0, "conduction_spin_splitting_meV": 0, "conduction_spin_splitting_coefficient_α_eV_Å": 0}, "ground_state": {"method": "r²SCAN+rVV10", "program": "dft", "energy_above_hull_meV_per_atom": 94, "magnetic_order": "none"}, "notes_on_the_results": {"notes": ["Without the coupling, neither edge is a threefold level that lies clear of the other bands, so no split-off energy is given.", "The remaining notes are on the crystal's structure and ground state.", "Another structure of this formula, one from Alexandria in space group P2_1/m, lies 64 meV per atom below the crystal."]}, "run_times": {"this_property": ["r²SCAN single point, 2 runs (10 atoms): 8 s (50 k-points) and 15 s (162 k-points) on 4 vCPUs (AMD EPYC).", "r²SCAN single point with band energies, 2 runs (10 atoms, 50 k-points): 16 s (bands at 33 k-points) and 17 s (bands at 41 k-points) on 4 vCPUs (AMD EPYC).", "r²SCAN+SOC single point with band energies (10 atoms, 50 k-points, with a search for the band edges over many further k-points): 19 s on 16 vCPUs (AMD EPYC).", "Together these used 8.8 vCPU-minutes."]}}